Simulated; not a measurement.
{"formula": "CdZn3S4", "space_group": "P-43m", "property": "vacancy", "of": {"defect": "Zn vacancy", "charge": 0}, "method": {"name": "r²SCAN supercell, relaxed in a fixed cell", "program": "dft", "known_error": "In 25 pure metals the vacancy's energy was 0.3 eV from the measured one on average and up to 1.1 eV off, and five vacancies other than O's in compounds with a gap were 0.2 to 1.1 eV too low; no alloy or metallic compound was checked, and of magnetic compounds only two oxides, whose O vacancies were 0.3 and 0.9 eV too high."}, "notes": ["It is in a supercell of 64 atoms that repeats every 11.0 Å.", "In the compound the chemical potential of Zn is at most its element's, and wherever it is lower, the vacancy costs less by as much.", "Only the neutral defect was calculated, though in a crystal with a gap a charged one may cost less.", "The remaining notes are on the crystal's structure and ground state.", "The gap in r²SCAN is typically 20 to 30% too narrow, by our tests."], "caution": "Some of these results are doubtful; see the notes after them.", "values": {"formation_energy_with_its_atom_put_in_its_element_eV": 4.6, "element_as": "hcp Zn (space group P6_3/mmc)", "change_of_net_moment_muB": 0.0}, "structure": {"cell": {"a": 5.511}, "sites": [["Cd", "1a", 0, 0, 0], ["Zn", "3c", 0, 0.5, 0.5], ["S", "4e", 0.2625, 0.2625, 0.2625]], "relaxed_in": "r²SCAN", "starting_structure": "a calculated one from the Materials Project"}, "ground_state": {"method": "r²SCAN", "program": "dft", "energy_above_hull_meV_per_atom": 18, "magnetic_order": "none"}, "notes_on_the_results": {"notes": ["With no atom moved, it would take 4.79 eV in a run without spin, and perhaps far less with spin.", "Relaxing moves the nearest atoms: 4 S by between 0.56 Å inwards and 0.01 Å outwards. The distances that shorten by 0.4 Å or more, to under 3.6 Å, are 1 S–S from 3.90 to 2.12 Å and 2 Cd–Zn from 3.90 to 3.49 Å.", "The crystal's gap in r²SCAN is 2.29 eV, and the vacancy leaves no level deep in it, and no free electrons or holes. Its filled levels lie up to about 0.1 eV above the valence band.", "A learned potential (PET-OMat) gave DFT its first guess, and found no other low minimum by pushing the atoms around this vacancy. Two further starting structures for DFT had a new bond between two of the vacancy's anions. One of those gave the lowest form. Also relaxed: the same site from its first guess, 0.03 eV higher (its largest move is Cd's 0.12 Å); the same site from a starting structure with bonded anions, 0.28 eV higher (its largest move is S's 0.78 Å and its shortest new contact is S–S at 2.15 Å)."]}, "run_times": {"this_property": ["The learned potential PET-OMat, relaxations of a supercell with a vacancy (63 atoms, 1 defect position): 28 s on 16 vCPUs (AMD EPYC).", "r²SCAN relaxation in a fixed cell, 5 runs (4 k-points): from 14 s (63 atoms, 4 steps) to 34 s (64 atoms, 5 steps) on 16 vCPUs, summing to 1.7 min.", "r²SCAN single point, 4 runs (63 atoms, 4 k-points): from 31 s to 1.7 min (spin-polarised) on 4 vCPUs (Intel Xeon), summing to 4.0 min.", "r²SCAN single point, 8 runs (63 atoms): from 14 s (4 k-points, spin-polarised) to 82 s (3×3×3 k-mesh) on 16 vCPUs, summing to 4.8 min.", "r²SCAN single point, 2 runs (8 atoms): 3 s (32 k-points) and 7 s (6×6×6 k-mesh) on 4 vCPUs (Intel Xeon 6975P-C).", "Together these used 2.1 vCPU-hours.", "Its runs, timed or not, include those on the perfect crystal, but not any shared ones behind its element's energy."]}}